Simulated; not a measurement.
{"formula": "HgIn4Te2Se", "space_group": "P2/m", "property": "surface energy and work function", "of": {"face": "(1 0 -1)", "terminations": ["half a plane of In, with HgTe at 0.12 Å beneath it as cut", "half a plane of In, with In at 2.80 Å and TeSe at 2.89 Å beneath it as cut"]}, "method": {"name": "r²SCAN+rVV10 on a slab", "program": "dft", "known_error": "In our r²SCAN tests, work functions were 0.2 eV too low on average and up to 0.7 (37 faces of 16 crystals), and five elements' mean surface energies within 21% of measurement; compounds' are untested."}, "notes": ["The surface stress is rough: in our test on one face of a metal, it went from 0.8 to 1.9 N/m with the mesh and the thickness.", "The cut leaves half of one plane on each side, and a face that ends in a whole plane can have very different values.", "The cut breaks 9.5 In–Te (3.10 to 3.13 Å), 5.4 Hg–In (2.93 to 2.96 Å) and 1.4 In–Se (2.90 Å) bonds per nm², for the two new faces together.", "The slab's two sides differ, so its energy and stress are their means, and any pair of numbers is in the order of the terminations.", "The slab is bare and stoichiometric. A learned potential (PET-OMat) chose its cut and starting positions, from which r²SCAN+rVV10 relaxed it, with its middle held. A reconstruction may have been missed, and no other thickness was tried.", "The values leave out spin–orbit coupling."], "caution": "Some of these results are doubtful; see the notes after them.", "values": {"mean_surface_energy_J_per_m2": 0.47, "work_function_eV": [4.3, 4.29], "mean_tensile_surface_stress_averaged_over_directions_N_per_m": 0.9, "outer_atoms_move_out_from_slab_middle_A": [{"In": 0.04}, {"In": -0.65}]}, "structure": {"cell": {"a": 7.195, "b": 4.292, "c": 7.59, "beta": 109.32}, "sites": [["Hg", "1a", 0, 0, 0], ["In", "2m", 0.2293, 0, 0.745], ["In", "2n", 0.2278, 0.5, 0.2477], ["Te", "1e", 0.5, 0.5, 0], ["Te", "1g", 0.5, 0, 0.5], ["Se", "1f", 0, 0.5, 0.5]], "relaxed_in": "r²SCAN+rVV10", "starting_structure": "a calculated one from the Alexandria database", "slab": {"atoms": 48, "thickness_A": 18.1, "surface_cell": {"a": 4.29, "b": 17.12, "gamma": 90.0}}}, "ground_state": {"method": "r²SCAN+rVV10", "program": "dft", "energy_above_hull_meV_per_atom": 48, "magnetic_order": "none"}, "notes_on_the_results": {"notes": ["Relaxing moves In atoms by up to 1.5 Å, so the values are of a face that has rearranged, and may no longer end as it was cut.", "Another cut of this face gives 0.4 J/m², as the mean of its two sides."]}, "run_times": {"this_property": ["The learned potential PET-OMat, first guess at the structure, which DFT may not use (8 atoms): 12 s on 4 vCPUs (AMD EPYC).", "The learned potential PET-OMat, screening and relaxations of candidate slabs, 3 runs (at most 112 atoms): from 54 s (1 face) to 7.3 min (13 faces) on 16 vCPUs (AMD EPYC), summing to 9.2 min.", "r²SCAN+rVV10 relaxation in a fixed cell, 6 runs (cell with vacuum): from 63 s (24 atoms, 45 k-points, 6 steps) to 4.5 min (32 atoms, 30 k-points, 11 steps) on 16 vCPUs, summing to 14 min.", "r²SCAN+rVV10 relaxation in a fixed cell (16 atoms, 45 k-points, cell with vacuum, 6 steps): 4.3 min on 4 vCPUs (Intel Xeon Platinum 8124M).", "r²SCAN+rVV10 single point, 4 runs: from 40 s (8 atoms, 1,040 k-points) to 3.7 min (24 atoms, 91 k-points, cell with vacuum) on 4 vCPUs, summing to 6.8 min.", "r²SCAN+rVV10 single point, 8 runs: from 40 s (16 atoms, 560 k-points) to 3.0 min (48 atoms, 52 k-points, cell with vacuum) on 16 vCPUs, summing to 9.9 min.", "r²SCAN+rVV10 single point (32 atoms, 56 k-points, cell with vacuum): 5 s on one H100 GPU.", "Together these used 9.6 vCPU-hours and 5 s of an H100.", "These runs were for 7 cuts of its faces together."]}}